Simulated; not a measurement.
{"formula": "C14H12O8Zn2", "space_group": "I4_1/a", "property": "band gap under pressure", "method": {"name": "r²SCAN+rVV10, from cells of slightly less and more volume with the shape and atoms relaxed, at 0 K", "program": "dft", "known_error": "In our tests of r²SCAN on nine mostly stiff crystals without moments, the gap's dE/d ln V was on average 1.0 eV from the measured one and its dE/dP 7 meV per GPa, though a soft crystal's error per GPa can be many times that."}, "notes": ["The remaining notes are on the crystal's structure and ground state.", "The gap in r²SCAN+rVV10 is typically 20 to 30% too narrow, by our tests."], "caution": "Some of these results are doubtful; see the notes after them.", "values": {"gap_slope_with_pressure_meV_per_GPa": null, "gap_slope_with_log_volume_eV": null, "least_direct_gap_slope_with_log_volume_eV": null, "hydrostatic_bulk_modulus_GPa": 27.8}, "structure": {"origin_choice": 2, "cell": {"a": 7.315, "c": 24.635}, "sites": [["Zn", "8e", 0, 0.25, 0.0304], ["H", "16f", 0.0462, 0.0881, 0.4005], ["H", "16f", 0.0747, 0.3447, 0.5269], ["H", "16f", 0.1248, 0.4316, 0.3499], ["C", "8e", 0, 0.25, 0.5531], ["C", "16f", 0.0292, 0.0091, 0.6249], ["C", "16f", 0.106, 0.3844, 0.661], ["C", "16f", 0.2052, 0.0257, 0.305], ["O", "16f", 0.1404, 0.0681, 0.2591], ["O", "16f", 0.1516, 0.4055, 0.1751]], "relaxed_in": "r²SCAN+rVV10", "starting_structure": "a measured one from the Crystallography Open Database"}, "ground_state": {"method": "r²SCAN+rVV10", "program": "dft", "energy_above_hull_meV_per_atom": 132, "band_gap_eV": 4.78, "magnetic_order": "none"}, "notes_on_the_results": {"notes": ["With 2% less and more volume (steps of 0.02 in ln V), and the shape and atoms relaxed, the pressure changes by +0.56 and −0.55 GPa, which is a bulk modulus of 27.8 GPa. Each 1% of volume changes a by 0.00% and c by 1.00%.", "The r²SCAN+rVV10 gap changes by −49 meV when squeezed and by +61 meV when stretched. Those make no single slope. The squeezed side alone gives a dE/d ln V of 2.43 eV and the stretched side 3.05, and neither counts as a result.", "The least direct gap changes by −60 meV when squeezed and by +72 meV when stretched. Those make no single slope. The squeezed side alone gives a dE/d ln V of 2.99 eV and the stretched side 3.60, and neither counts as a result.", "Its elastic constants didn't settle whether the structure is mechanically stable, and these results are for it with its symmetry kept."]}, "run_times": {"this_property": ["r²SCAN+rVV10 relaxation in a fixed cell, 5 runs (72 atoms, 75 k-points): from 23 s (4 steps) to 37 s (7 steps) on 16 vCPUs (AMD EPYC), summing to 2.6 min.", "r²SCAN+rVV10 single point with band energies, 3 runs (72 atoms, 25 k-points, bands at 17 k-points): 11 to 13 s each on 16 vCPUs (AMD EPYC), summing to 35 s.", "Together these used 51 vCPU-minutes."]}}